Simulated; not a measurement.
{"formula": "Ba3Mg2Bi4", "space_group": "C2/m", "property": "electric field gradients and quadrupole couplings", "method": {"name": "r²SCAN+rVV10", "program": "dft", "known_error": "In our tests on 74 crystals, 83 quadrupole couplings of various elements lay typically 10% from the measured ones, and within 25% four times in five, though small ones can be far off."}, "notes": ["The gradients are for atoms at rest. Vzz is the tensor's principal value of largest size. A coupling is the size of eQVzz/h, for the isotope's tabulated quadrupole moment Q (Stone, IAEA, INDC(NDS)-0833, 2021, and for Bi arXiv:2503.19488). A site's number counts its element's sites in the structure's order. The gradients are calculated with harder PAW data than usual, which can change the gradients at elements other than Bi by about a tenth.", "Spin–orbit coupling is left out, which can move the gradients at and beside Bi. In our tests it moved some heavy elements' by next to nothing, and Bi's in Bi₂Se₃ by over half."], "caution": "Some of these results are doubtful; see the notes after them.", "structure": {"cell": {"a": 18.248, "b": 4.928, "c": 7.963, "beta": 111.98}, "sites": [["Ba", "2a", 0, 0, 0], ["Ba", "4i", 0.1395, 0, 0.5772], ["Mg", "4i", 0.323, 0, 0.0231], ["Bi", "4i", 0.2077, 0, 0.2002], ["Bi", "4i", 0.4918, 0, 0.3048]], "relaxed_in": "r²SCAN+rVV10", "starting_structure": "a calculated one, made by putting other elements into a structure from the Materials Project or the Crystallography Open Database and relaxing it with the learned potential PET-OMat"}, "values": {"sites": {"Ba1": {"Vzz_1e21_V_per_m2": 7.87, "asymmetry": 0.47, "isotope": "137Ba", "quadrupole_coupling_size_MHz": 44.9, "highest_NQR_line_MHz": 23.3}, "Ba2": {"Vzz_1e21_V_per_m2": 2.68, "asymmetry": 0.33, "isotope": "137Ba", "quadrupole_coupling_size_MHz": 15.3, "highest_NQR_line_MHz": 7.78}, "Mg": {"Vzz_1e21_V_per_m2": 0.44, "asymmetry": 0.71, "isotope": "25Mg", "quadrupole_coupling_size_MHz": 2.13, "highest_NQR_line_MHz": 0.593}, "Bi1": {"Vzz_1e21_V_per_m2": -15.0, "asymmetry": 0.12, "Vzz_axis": "at 46° to its shortest bond (to Mg)", "isotope": "209Bi", "quadrupole_coupling_size_MHz": 153, "highest_NQR_line_MHz": 25.4}, "Bi2": {"Vzz_1e21_V_per_m2": 91.8, "asymmetry": 0.26, "Vzz_axis": "towards a neighbouring Bi", "isotope": "209Bi", "quadrupole_coupling_size_MHz": 937, "highest_NQR_line_MHz": 155}}}, "ground_state": {"method": "r²SCAN+rVV10", "program": "dft", "energy_above_hull_meV_per_atom": 5, "magnetic_order": "none"}, "notes_on_the_results": {"notes": ["By Löwdin's projections, Bi1's p orbital along the axis of Vzz holds 1.45 electrons, and the two across it 1.46 each on average; Bi2's p orbital along the axis of Vzz holds 0.95 electrons, and the two across it 1.42 each on average. These counts move charge from anions to cations, so they compare only between sites with like neighbours, and to about 0.03 electron. In our tests such counts followed large changes of a gradient, but not always those of about 10%.", "At Ba1, Ba2 and Mg, a coarser mesh of k-points may change the gradient by up to a quarter, or by 0.04 × 10²¹ V/m² where it is small."]}, "run_times": {"this_property": ["r²SCAN+rVV10 single point with electric field gradients, 2 runs (9 atoms, 800 eV cutoff): 62 s (640 k-points) and 2.1 min (1,296 k-points) on 16 vCPUs (AMD EPYC).", "r²SCAN+rVV10 single point (9 atoms, 300 k-points): 18 s on 16 vCPUs (AMD EPYC).", "Together these used 56 vCPU-minutes."]}}